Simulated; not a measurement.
{"series": "Ions by the loss of Me from MMe3F, in the gas", "what_changes": "the central atom, M", "about": "These values are gathered from the members' own records, and the series may have further members that aren't given here. A pair of members is compared in the methods that have both. The methods disagree on it if two put it in opposite orders, each by more than any stated margin, and it's otherwise too close to tell if one is within that margin. Signs are counted likewise. A percentage is null where the mean size is within the margin. Agreement between methods doesn't show that they're right.", "quantities": [{"quantity": "the threshold at 0 K of dissociative attachment, with the electron on what is lost, in eV", "methods_and_checks": ["A threshold is the least energy that an electron has to bring for the parts at rest, with no barrier or resonance calculated, and a negative one means that the step gives out energy. Single points in PySCF, in a triple-zeta basis with diffuse functions (quadruple zeta for CCSD(T)), on ωB97X-D3(BJ) structures, with a shared spin–orbit shift and, unless the value is vertical, zero-point energy. A member may never have been made. Each ion has the lowest form that any start reached. Other isomers weren't searched for, and may lie lower. Thresholds of attachment aren't checked against measurements."], "members": [{"member": "e⁻ + SiMe3F → SiMe2F + CH3⁻", "ωB97M-V": 4.07, "PBE0-D3(BJ)": 3.97, "r²SCAN-D4": 3.87, "B2GP-PLYP-D3(BJ)": 4.0, "CCSD(T)": 4.0}, {"member": "e⁻ + GeMe3F → GeMe2F + CH3⁻", "ωB97M-V": 3.41, "PBE0-D3(BJ)": 3.45, "r²SCAN-D4": 3.33, "B2GP-PLYP-D3(BJ)": 3.48, "CCSD(T)": 3.48}, {"member": "e⁻ + SnMe3F → SnMe2F + CH3⁻", "ωB97M-V": 2.92, "PBE0-D3(BJ)": 2.95, "r²SCAN-D4": 2.8, "B2GP-PLYP-D3(BJ)": 2.95, "CCSD(T)": 2.96}], "agreement": {"margin": 0.05, "all methods": {"on_each_member's_sign": {"agree": 3, "disagree": 0}, "on_each_pair's_order": {"agree": 3, "disagree": 0}}, "PBE0-D3(BJ) against ωB97M-V": {"on_each_member's_sign": {"agree": 3, "disagree": 0}, "on_each_pair's_order": {"agree": 3, "disagree": 0}, "mean_difference": -0.01, "mean_absolute_difference_as_percent_of_the_mean_size": 1.6, "mean_absolute_difference_in_changes_between_members_as_percent_of_their_mean_size": 12.2}, "r²SCAN-D4 against ωB97M-V": {"on_each_member's_sign": {"agree": 3, "disagree": 0}, "on_each_pair's_order": {"agree": 3, "disagree": 0}, "mean_difference": -0.133, "mean_absolute_difference_as_percent_of_the_mean_size": 3.8, "mean_absolute_difference_in_changes_between_members_as_percent_of_their_mean_size": 10.4}, "B2GP-PLYP-D3(BJ) against ωB97M-V": {"on_each_member's_sign": {"agree": 3, "disagree": 0}, "on_each_pair's_order": {"agree": 3, "disagree": 0}, "mean_difference": 0.01, "mean_absolute_difference_as_percent_of_the_mean_size": 1.6, "mean_absolute_difference_in_changes_between_members_as_percent_of_their_mean_size": 12.2}, "CCSD(T) against ωB97M-V": {"on_each_member's_sign": {"agree": 3, "disagree": 0}, "on_each_pair's_order": {"agree": 3, "disagree": 0}, "mean_difference": 0.0133, "mean_absolute_difference_as_percent_of_the_mean_size": 1.7, "mean_absolute_difference_in_changes_between_members_as_percent_of_their_mean_size": 12.2}}}, {"quantity": "the threshold at 0 K of dissociative ionisation, in eV", "methods_and_checks": ["A threshold is the least energy that an electron has to bring for the parts at rest, with no barrier or resonance calculated, and a negative one means that the step gives out energy. Single points in PySCF, in a triple-zeta basis with diffuse functions (quadruple zeta for CCSD(T)), on ωB97X-D3(BJ) structures, with a shared spin–orbit shift and, unless the value is vertical, zero-point energy. A member may never have been made. Each ion has the lowest form that any start reached. Other isomers weren't searched for, and may lie lower. The check that follows covers only the members that are marked as within it. On 16 measured thresholds of dissociative ionisation (of halomethanes, three hydrides and three carbonyls), ωB97M-V is off by a mean of 0.25 eV (2.1%), which passes the limit of 3% that was set beforehand, as do its trends."], "members": [{"member": "e⁻ + SiMe3F → SiMe2F⁺ + CH3 + 2 e⁻", "ωB97M-V": 10.72, "PBE0-D3(BJ)": 10.7, "r²SCAN-D4": 10.58, "B2GP-PLYP-D3(BJ)": 10.67, "CCSD(T)": 10.83}, {"member": "e⁻ + GeMe3F → GeMe2F⁺ + CH3 + 2 e⁻", "ωB97M-V": 10.46, "PBE0-D3(BJ)": 10.4, "r²SCAN-D4": 10.3, "B2GP-PLYP-D3(BJ)": 10.43, "CCSD(T)": 10.58}, {"member": "e⁻ + SnMe3F → SnMe2F⁺ + CH3 + 2 e⁻", "ωB97M-V": 10.04, "PBE0-D3(BJ)": 9.93, "r²SCAN-D4": 9.81, "B2GP-PLYP-D3(BJ)": 9.95, "CCSD(T)": 10.09}], "agreement": {"margin": 0.05, "all methods": {"on_each_member's_sign": {"agree": 3, "disagree": 0}, "on_each_pair's_order": {"agree": 3, "disagree": 0}}, "PBE0-D3(BJ) against ωB97M-V": {"on_each_member's_sign": {"agree": 3, "disagree": 0}, "on_each_pair's_order": {"agree": 3, "disagree": 0}, "mean_difference": -0.0633, "mean_absolute_difference_as_percent_of_the_mean_size": 0.6, "mean_absolute_difference_in_changes_between_members_as_percent_of_their_mean_size": 13.2}, "r²SCAN-D4 against ωB97M-V": {"on_each_member's_sign": {"agree": 3, "disagree": 0}, "on_each_pair's_order": {"agree": 3, "disagree": 0}, "mean_difference": -0.177, "mean_absolute_difference_as_percent_of_the_mean_size": 1.7, "mean_absolute_difference_in_changes_between_members_as_percent_of_their_mean_size": 13.2}, "B2GP-PLYP-D3(BJ) against ωB97M-V": {"on_each_member's_sign": {"agree": 3, "disagree": 0}, "on_each_pair's_order": {"agree": 3, "disagree": 0}, "mean_difference": -0.0567, "mean_absolute_difference_as_percent_of_the_mean_size": 0.5, "mean_absolute_difference_in_changes_between_members_as_percent_of_their_mean_size": 8.8}, "CCSD(T) against ωB97M-V": {"on_each_member's_sign": {"agree": 3, "disagree": 0}, "on_each_pair's_order": {"agree": 3, "disagree": 0}, "mean_difference": 0.0933, "mean_absolute_difference_as_percent_of_the_mean_size": 0.9, "mean_absolute_difference_in_changes_between_members_as_percent_of_their_mean_size": 10.3}}}, {"quantity": "the threshold at 0 K of dissociative attachment, with the electron on what remains, in eV", "methods_and_checks": ["A threshold is the least energy that an electron has to bring for the parts at rest, with no barrier or resonance calculated, and a negative one means that the step gives out energy. Single points in PySCF, in a triple-zeta basis with diffuse functions (quadruple zeta for CCSD(T)), on ωB97X-D3(BJ) structures, with a shared spin–orbit shift and, unless the value is vertical, zero-point energy. A member may never have been made. Each ion has the lowest form that any start reached. Other isomers weren't searched for, and may lie lower. Thresholds of attachment aren't checked against measurements."], "members": [{"member": "e⁻ + SiMe3F → SiMe2F⁻ + CH3", "ωB97M-V": 2.9, "PBE0-D3(BJ)": 2.89, "r²SCAN-D4": 2.79, "B2GP-PLYP-D3(BJ)": 2.9, "CCSD(T)": 2.87}, {"member": "e⁻ + GeMe3F → GeMe2F⁻ + CH3", "ωB97M-V": 1.7, "PBE0-D3(BJ)": 1.74, "r²SCAN-D4": 1.56, "B2GP-PLYP-D3(BJ)": 1.74, "CCSD(T)": 1.75}, {"member": "e⁻ + SnMe3F → SnMe2F⁻ + CH3", "ωB97M-V": 0.86, "PBE0-D3(BJ)": 0.86, "r²SCAN-D4": 0.65, "B2GP-PLYP-D3(BJ)": 0.79, "CCSD(T)": 0.84}], "agreement": {"margin": 0.05, "all methods": {"on_each_member's_sign": {"agree": 3, "disagree": 0}, "on_each_pair's_order": {"agree": 3, "disagree": 0}}, "PBE0-D3(BJ) against ωB97M-V": {"on_each_member's_sign": {"agree": 3, "disagree": 0}, "on_each_pair's_order": {"agree": 3, "disagree": 0}, "mean_difference": 0.01, "mean_absolute_difference_as_percent_of_the_mean_size": 0.9, "mean_absolute_difference_in_changes_between_members_as_percent_of_their_mean_size": 2.5}, "r²SCAN-D4 against ωB97M-V": {"on_each_member's_sign": {"agree": 3, "disagree": 0}, "on_each_pair's_order": {"agree": 3, "disagree": 0}, "mean_difference": -0.153, "mean_absolute_difference_as_percent_of_the_mean_size": 8.4, "mean_absolute_difference_in_changes_between_members_as_percent_of_their_mean_size": 4.9}, "B2GP-PLYP-D3(BJ) against ωB97M-V": {"on_each_member's_sign": {"agree": 3, "disagree": 0}, "on_each_pair's_order": {"agree": 3, "disagree": 0}, "mean_difference": -0.01, "mean_absolute_difference_as_percent_of_the_mean_size": 2.0, "mean_absolute_difference_in_changes_between_members_as_percent_of_their_mean_size": 5.4}, "CCSD(T) against ωB97M-V": {"on_each_member's_sign": {"agree": 3, "disagree": 0}, "on_each_pair's_order": {"agree": 3, "disagree": 0}, "mean_difference": 0.0, "mean_absolute_difference_as_percent_of_the_mean_size": 1.8, "mean_absolute_difference_in_changes_between_members_as_percent_of_their_mean_size": 3.9}}}]}